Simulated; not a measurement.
{"formula": "MnNi12Sb3", "space_group": "P4/mmm", "property": "magnetic ground state among collinear orders", "method": {"name": "r²SCAN", "program": "dft", "known_error": "On metals of V to Ni other than oxides and halides in our tests, it told rightly whether a magnet has a net moment or is an antiferromagnet in 82 of 96, made strong magnets' net moments 14% too large on average, and gave moments to 13 of 22 that have no magnetic order. Its competing phases and elements may have used any of our builds. Put on one zero, their energies agreed within 0.13 meV per atom in nine of ten, but about one magnetic run in fifty ended in another state."}, "notes": ["The moments are spins alone, and a site's is that within a sphere whose radius is about 0.4 of its atom's shortest bond.", "A label such as Ni1 counts that element's sites, in the structure's order.", "The values with spin–orbit coupling rest on a further run, with no atom moved and the spins started along c. All the others leave it out.", "The polarisation is averaged over about 0.1 eV.", "Moments that are too large can reverse the polarisation's sign, as they do in iron.", "In our tests r²SCAN made most magnetic metals' net moments too large, a few by over half. A weak moment can be several times too large, and even a large one may not be real."], "caution": "Some of these results are doubtful; see the notes after them.", "values": {"magnetic_order": "ferromagnetic", "kind_of_order_is_decided_in_this_method": false, "net_moment_μB_per_formula_unit": 6.49, "magnetisation_T": 0.39, "site_moments_μB": {"Mn": 3.66, "Ni1": 0.8, "Ni2": 0.08, "Ni3": 0.15, "Ni4": 0.5}, "spin_polarisation_at_fermi_level_percent": 12, "with_spin_orbit": {"sizes_of_spin_moments_μB": {"Mn": 3.66, "Ni": {"from": 0.03, "to": 0.79}}, "net_spin_moment_μB_per_formula_unit": 6.64}, "without_it_on_the_same_k_points": {"sizes_of_spin_moments_μB": {"Mn": 3.66, "Ni": {"from": 0.03, "to": 0.79}}, "net_spin_moment_μB_per_formula_unit": 6.66}, "list_of_orders": [{"order": "spins opposed in none of the Mn–Mn pairs at 3.67 Å and all at 14.53 Å", "energy_meV_per_magnetic_atom": -0.4}, {"order": "parallel spins", "energy_meV_per_magnetic_atom": 0}, {"order": "spins opposed in 1/4 of the Mn–Mn pairs at 3.67 Å and none at 14.53 Å", "energy_meV_per_magnetic_atom": 94}, {"order": "spins opposed in all of the Mn–Mn pairs at 3.67 Å and none at 14.53 Å", "energy_meV_per_magnetic_atom": 140}]}, "structure": {"cell": {"a": 3.672, "c": 14.53}, "sites": [["Mn", "1a", 0, 0, 0], ["Ni", "1c", 0.5, 0.5, 0], ["Ni", "1d", 0.5, 0.5, 0.5], ["Ni", "2h", 0.5, 0.5, 0.2484], ["Ni", "4i", 0, 0.5, 0.1176], ["Ni", "4i", 0, 0.5, 0.3731], ["Sb", "1b", 0, 0, 0.5], ["Sb", "2g", 0, 0, 0.2432]], "relaxed_in": "r²SCAN", "starting_structure": "a calculated one from the Alexandria database"}, "ground_state": {"method": "r²SCAN", "program": "dft", "energy_above_hull_meV_per_atom": 28}, "notes_on_the_results": {"notes": ["By their coarse meshes of k-points, the list's energies can be several meV off.", "The magnetic order is undecided, since the lowest states are too close to rank with confidence. One of them has opposed spins and no net moment, and the values are for another.", "This is the lowest state found from eight collinear starts. The list's distances and energies, per magnetic atom, are from rougher runs with fewer k-points, on the structure relaxed from parallel spins. With the full k-points, and relaxed only where that promised a gain, the best other state lies 2.7 meV per magnetic atom higher. The list leaves out further states, from +141 up. The atoms that count as magnetic here are all of the Mn and 1/12 of the Ni."]}}